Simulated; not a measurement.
{"material": "Fd-3m TiW(110) [bcc (110)] on Pm-3m TmMg(110)", "family": "joints between two conductors", "design": {"substrate": "TmMg", "film": "TiW", "fit": 1}, "method": "One abrupt interface between two stoichiometric slabs in vacuum, at 0 K, with the film strained to the substrate. Indices are on the axes of each space group's standard setting. Each crystal was relaxed beforehand in r²SCAN+rVV10 in VASP. The learned potential PET-MAD ranked its faces and endings, and with D3 chose the arrangement, and but for magnetic metals and some other magnets set the film's thinning and inner displacements and each slab's far face, which DFT holds as they are. r²SCAN+rVV10 in our DFT code (PAW, 480 eV, dipole correction) relaxed up to 6 Å on each side of the interface, and the same atoms of each slab alone, for up to three pairs of endings. The values are those of the pair with the highest work of separation less the cost of its two cuts, which is the potential's less what the bare slabs gain in DFT.", "check_against_measurements": {"summary": "The works were compared with published values for 30 pairs. The 6 pairs of solid elements, whose values rest on estimated surface energies, were 0.27 J/m² off (root mean square), but the 24 of a metal on a carbide, nitride or boride, mostly measured as liquid drops and then raised by 28% (the median by which the solid metals' calculated surface energies exceed their liquids' measured surface tensions), were 1.3 J/m² too high on average, and their differences hardly beat predicting none (1.15 against 1.26 J/m²). The work functions of 41 faces, nearly all of elements, were 0.31 eV off, and 0.11 eV too low on average. Works between other compounds, and the distance, are unchecked. About a fifth of the library was added after this comparison: most of its magnets, ordered alloys and semimetals, every crystal of over 24 atoms, and those with Pr, Nd or a noble gas.", "properties": {"work of separation": {"bar": "missed, with an error in a change of 1.18 J/m², against a bar of 0.45 and 1.44 for predicting no change", "least_change_taken_as_resolved": "1.45 J/m²"}, "contact potential": {"bar": "missed, with an error in a change of 0.41 eV, against a bar of 0.30 and 0.82 for predicting no change", "least_change_taken_as_resolved": "0.45 eV"}}}, "known_limit": "Where our DFT code holds a lanthanide's 4f shell in the core, it uses pslibrary's PAW files with an added f projector. That projector was set by agreement with VASP, so a repeat in VASP isn't wholly independent.", "warnings": ["The 4f electrons of Tm are held in the core, as for a trivalent atom, by pslibrary's PAW files with an added f projector that was set by agreement with VASP.", "TiW is a small ordered cell, which stands for a crystal whose mixed atoms are usually disordered.", "Nothing tests how far the two crystals would react in time, or whether this interface could be grown. Other faces, endings or oxygen contents can give very different values."], "substrate": {"formula": "TmMg", "space_group": "Pm-3m", "lattice_lengths_A": [3.736, 3.736, 3.736], "face": "(110)", "cells_in_the_ending": 1, "outer_planes_before_relaxing": "TmMg, TmMg at 2.6 Å", "on_the_relaxed_bare_face": "each element's outermost atom lies at a depth of 0.0 Å for Mg and 0.3 Å for Tm", "bare_work_function_eV": 3.84}, "film": {"formula": "TiW", "space_group": "Fd-3m", "lattice_lengths_A": [6.341, 6.341, 6.341], "face": "(110)", "cells_in_the_ending": 1, "outer_planes_before_relaxing": "Ti₂W₂, Ti₂W₂ at 2.2 Å", "on_the_relaxed_bare_face": "each element's outermost atom lies at a depth of 0.0 Å for Ti and 0.2 Å for W", "note": "The lattice lengths are the unstrained crystal's, and the bare levels the strained film's.", "bare_work_function_eV": 4.63}, "fit": "2 cells of TiW(110) on 3 of TmMg(110), with [001] along [1-11], in 59.2 Å² and 78 atoms; the film is strained by +2.1% and +2.1% in the plane and −2.3% along its normal", "values": {"work_of_separation_J_per_m2": 3.06, "shortest_distance_across_A": 2.95, "contact_potential_eV": 0.79}, "standard_errors": {}, "definitions": {"work_of_separation_J_per_m2": "The energy to part the interface into two relaxed slabs, with the film still strained.", "shortest_distance_across_A": "The shortest distance between an atom of the substrate and one of the film.", "contact_potential_eV": "The film's work function less the substrate's, on the bare faces that join."}, "search": ["the learned potential PET-MAD, with D3's dispersion, relaxed 32 placings, and has a work of separation of 3.08 J/m² for this one", "TmMg ends, before relaxing and in one cell of its face, in TmMg, TmMg at 2.6 Å", "TiW ends, before relaxing and in one cell of its face, in Ti₂W₂, Ti₂W₂ at 2.2 Å", "TiW's indices are on its ordered cell's axes, and its (110) is the (110) face of its parent bcc", "the potential has no spin, and was given Y in place of Tm"], "other_endings": [], "bonding": "shortest distance across 2.95 Å (W–Mg, the film's atom first); contacts within 1.17 times their covalent radii and 0.7 Å of both atoms' shortest: W–Mg 6.8 per nm² at 2.95–3.06 Å, Ti–Tm 6.8 per nm² at 2.98–3.10 Å, W–Tm 10.1 per nm² at 3.02–3.54 Å, Ti–Mg 10.1 per nm² at 3.04–3.42 Å", "structure": {"cell_A": [[3.736, 5.284, 0.0], [-7.472, 5.284, 0.0], [0.0, 0.0, 38.4]], "symbols": "Tm Mg Tm Mg Tm Mg Tm Mg Tm Mg Tm Mg Tm Mg Tm Mg Tm Mg Tm Mg Tm Mg Tm Mg Tm Mg Tm Mg Tm Mg Ti Ti W W Ti Ti W W Ti Ti W W Ti Ti W W Ti Ti W W Ti Ti W W Ti Ti W W Ti Ti W W Ti Ti W W Ti Ti W W Ti Ti W W Ti Ti W W", "substrate_atoms": 30, "positions_from_the_learned_potential_A": [[-3.74, 5.27, 7.16], [-1.87, 7.92, 7.0], [-3.74, 7.92, 9.7], [-1.87, 5.28, 9.78], [-3.74, 5.28, 12.44], [-1.87, 7.93, 12.44], [-3.73, 7.95, 15.15], [-1.83, 5.3, 15.1], [-3.63, 5.53, 17.84], [-1.6, 8.04, 17.99], [-3.74, 10.56, 7.16], [-5.61, 7.92, 7.0], [-0.0, 2.64, 9.7], [-5.6, 5.28, 9.78], [0.0, 0.0, 12.44], [1.87, 2.64, 12.44], [-0.02, 2.61, 15.13], [-5.58, 5.3, 15.13], [3.59, 5.13, 17.76], [1.61, 2.57, 17.98], [-0.0, 5.27, 7.16], [-1.87, 2.63, 7.0], [-0.0, 7.92, 9.7], [1.87, 5.28, 9.78], [0.0, 5.28, 12.44], [-1.87, 2.64, 12.44], [-3.72, 2.68, 15.15], [1.82, 5.27, 15.06], [0.01, 5.29, 17.83], [-1.87, 2.71, 17.97], [-0.1, 5.4, 31.39], [-2.94, 5.36, 31.4], [-1.04, 8.03, 31.23], [-2.0, 2.72, 31.23], [-3.87, 4.05, 29.17], [0.81, 6.71, 29.17], [-1.06, 4.06, 29.22], [-1.99, 6.7, 29.22], [-0.13, 5.38, 26.99], [-2.93, 5.39, 26.99], [-1.06, 8.02, 26.99], [-1.99, 2.74, 26.99], [-3.87, 4.06, 24.81], [0.81, 6.71, 24.81], [-1.07, 4.05, 24.81], [-1.99, 6.71, 24.82], [-0.12, 5.37, 22.64], [-2.93, 5.37, 22.64], [-1.06, 8.02, 22.59], [-1.98, 2.74, 22.59], [-3.84, 4.02, 20.43], [0.79, 6.67, 20.46], [-1.04, 4.11, 20.47], [-2.03, 6.58, 20.49], [-3.84, 8.05, 31.39], [0.8, 2.71, 31.4], [2.69, 5.39, 31.23], [-5.73, 5.36, 31.23], [-0.13, 1.41, 29.17], [-2.92, 9.35, 29.17], [-4.79, 6.7, 29.22], [1.74, 4.06, 29.22], [-3.86, 8.02, 26.99], [0.81, 2.74, 26.99], [2.67, 5.38, 26.99], [-5.73, 5.39, 26.99], [-0.13, 1.42, 24.8], [-2.92, 9.35, 24.8], [-4.8, 6.7, 24.81], [1.75, 4.07, 24.81], [-3.87, 8.03, 22.62], [0.82, 2.74, 22.61], [2.69, 5.4, 22.58], [-5.73, 5.38, 22.59], [-0.12, 1.51, 20.38], [-2.92, 9.28, 20.45], [-4.76, 6.71, 20.49], [1.74, 4.1, 20.46]], "relaxed_positions_A": [[-3.74, 5.27, 7.16], [-1.87, 7.92, 7.0], [-3.74, 7.92, 9.7], [-1.87, 5.28, 9.78], [-3.74, 5.28, 12.44], [-1.87, 7.93, 12.44], [-3.74, 7.94, 15.09], [-1.84, 5.29, 15.06], [-3.64, 5.56, 17.76], [-1.57, 8.06, 17.87], [-3.74, 10.56, 7.16], [-5.61, 7.92, 7.0], [-0.0, 2.64, 9.7], [-5.6, 5.28, 9.78], [0.0, 0.0, 12.44], [1.87, 2.64, 12.44], [-0.03, 2.61, 15.09], [-5.61, 5.29, 15.14], [3.51, 5.07, 17.72], [1.55, 2.53, 17.85], [-0.0, 5.27, 7.16], [-1.87, 2.63, 7.0], [-0.0, 7.92, 9.7], [1.87, 5.28, 9.78], [0.0, 5.28, 12.44], [-1.87, 2.64, 12.44], [-3.72, 2.67, 15.09], [1.8, 5.27, 15.03], [-0.04, 5.27, 17.75], [-1.9, 2.69, 17.85], [-0.07, 5.4, 31.27], [-2.91, 5.36, 31.27], [-1.01, 8.03, 31.11], [-1.97, 2.72, 31.11], [-3.84, 4.05, 29.05], [0.84, 6.71, 29.05], [-1.03, 4.06, 29.1], [-1.96, 6.7, 29.1], [-0.1, 5.38, 26.87], [-2.9, 5.38, 26.87], [-1.03, 8.02, 26.87], [-1.96, 2.74, 26.87], [-3.83, 4.05, 24.69], [0.85, 6.72, 24.68], [-1.03, 4.05, 24.7], [-1.95, 6.71, 24.7], [-0.09, 5.38, 22.54], [-2.91, 5.37, 22.53], [-1.04, 8.02, 22.49], [-1.94, 2.75, 22.48], [-3.8, 4.06, 20.33], [0.81, 6.63, 20.37], [-1.0, 4.13, 20.38], [-2.01, 6.59, 20.39], [-3.81, 8.04, 31.27], [0.83, 2.71, 31.27], [2.72, 5.38, 31.11], [-5.7, 5.36, 31.11], [-0.1, 1.41, 29.05], [-2.89, 9.35, 29.05], [-4.76, 6.7, 29.1], [1.78, 4.06, 29.1], [-3.83, 8.02, 26.87], [0.84, 2.74, 26.87], [2.71, 5.38, 26.87], [-5.7, 5.38, 26.87], [-0.1, 1.42, 24.68], [-2.89, 9.36, 24.68], [-4.78, 6.68, 24.7], [1.78, 4.08, 24.7], [-3.83, 8.02, 22.54], [0.86, 2.75, 22.5], [2.71, 5.4, 22.48], [-5.69, 5.39, 22.5], [-0.06, 1.5, 20.29], [-2.91, 9.26, 20.4], [-4.7, 6.77, 20.41], [1.76, 4.1, 20.36]], "largest_force_eV_per_A": 0.041}, "run_times": ["structure search with the learned potential PET-MAD and D3 (78 atoms): 91 s on 16 vCPUs (AMD EPYC).", "r²SCAN+rVV10 relaxation of a slab in our DFT code, 3 runs (30 to 78 atoms): 61 to 453 s each on 16 vCPUs (Intel Xeon).", "r²SCAN+rVV10 single point of a slab in our DFT code, 3 runs (30 to 78 atoms): 18 to 558 s each on 16 vCPUs (AMD EPYC, Intel Xeon)."]}